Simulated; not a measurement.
{"formula": "C18H14N4O6Zn", "space_group": "P-1", "property": "band gap", "method": {"name": "HSE06, without phonons or spin–orbit coupling, but for the values that name the coupling", "program": "dft", "known_error": ""}, "notes": ["Coordinates of k are in the reciprocal axes of the conventional cell."], "values": {"band_gap_eV": 2.14, "gap_type": "indirect, but nearly direct", "valence_top_at": "zone-boundary point k = (0.5, 0, 0.5)", "conduction_bottom_at": "zone-boundary point k = (0.5, 0, 0)", "least_direct_gap_eV": 2.16, "least_direct_gap_at": "zone-boundary point k = (0.5, 0, 0.5)", "band_gap_with_spin_orbit_eV": 2.14}, "structure": {"cell": {"a": 7.155, "b": 7.724, "c": 8.299, "alpha": 64.26, "beta": 74.46, "gamma": 83.91}, "sites": [["Zn", "1a", 0, 0, 0], ["C", "2i", 0.1062, 0.1379, 0.581], ["C", "2i", 0.1712, 0.3664, 0.8608], ["C", "2i", 0.1712, 0.3439, 0.6944], ["C", "2i", 0.1786, 0.2711, 0.3988], ["C", "2i", 0.2437, 0.4881, 0.5163], ["C", "2i", 0.2469, 0.5429, 0.8345], ["C", "2i", 0.2453, 0.4469, 0.3666], ["C", "2i", 0.3154, 0.6842, 0.6616], ["C", "2i", 0.3156, 0.6639, 0.4999], ["O", "2i", 0.1074, 0.2325, 0.0182], ["O", "2i", 0.2835, 0.8644, 0.0035], ["O", "2i", 0.4556, 0.9526, 0.3145], ["N", "2i", 0.1016, 0.1746, 0.7234], ["N", "2i", 0.3851, 0.8016, 0.3281], ["H", "2i", 0.051, -0.0022, 0.6144], ["H", "2i", 0.1812, 0.2364, 0.2848], ["H", "2i", 0.247, 0.5642, 0.9551], ["H", "2i", 0.301, 0.5523, 0.2267], ["H", "2i", 0.3297, 0.8445, 0.1122], ["H", "2i", 0.3745, 0.817, 0.6433], ["H", "2i", 0.3895, 0.9307, 0.8928]], "relaxed_in": "r²SCAN+rVV10", "starting_structure": "a measured one from the Crystallography Open Database"}, "ground_state": {"method": "r²SCAN+rVV10", "program": "dft", "energy_above_hull_meV_per_atom": 294, "band_gap_eV": 1.46, "magnetic_order": "none"}, "notes_on_the_results": {"notes": ["Spin–orbit coupling doesn't change the gap in r²SCAN on this structure, and so is taken not to change HSE06's.", "The remaining notes are on the crystal's structure and ground state.", "Its volume ends 6% smaller than in the measured structure from which it began. The calculation leaves out thermal and zero-point expansion."]}, "run_times": {"this_property": ["HSE06 single point with band energies (43 atoms, 48 k-points, bands at 6 k-points): 48 s on 32 vCPUs (AMD EPYC).", "r²SCAN single point, 2 runs (43 atoms): 8 s (36 k-points) and 16 s (112 k-points) on 16 vCPUs (AMD EPYC).", "r²SCAN single point with band energies, 3 runs (43 atoms, 36 k-points): from 6 s (bands at 15 k-points) to 23 s (bands at 125 k-points) on 16 vCPUs (AMD EPYC), summing to 43 s.", "r²SCAN+SOC single point with band energies (43 atoms, 36 k-points, with a search for the band edges over many further k-points): 19 s on 16 vCPUs (AMD EPYC).", "Together these used 49 vCPU-minutes.", "Of these, the runs added for a study of the band edges with spin–orbit coupling (methods run: r²SCAN, r²SCAN+SOC) used 23 vCPU-minutes.", "A calculation may also rest on runs that weren't added for it."]}}